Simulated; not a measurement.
{"formula": "La2ZnRhO6", "space_group": "P2_1/c", "property": "vacancy", "of": {"defect": "La vacancy", "charge": 0}, "method": {"name": "r²SCAN supercell, relaxed in a fixed cell", "program": "dft", "known_error": "In 25 pure metals the vacancy's energy was 0.3 eV from the measured one on average and up to 1.1 eV off, and five vacancies other than O's in compounds with a gap were 0.2 to 1.1 eV too low; no alloy or metallic compound was checked, and of magnetic compounds only two oxides, whose O vacancies were 0.3 and 0.9 eV too high."}, "notes": ["It is in a ferromagnetic supercell of 80 atoms that repeats every 11.2 Å.", "In the compound the chemical potential of La is at most its element's, and wherever it is lower, the vacancy costs less by as much.", "This functional tends to spread electrons and holes that may really be localised, with a distortion and a deep level, and no starting structure was made to localise a single one.", "Only the neutral defect was calculated, though in a crystal with a gap a charged one may cost less.", "The remaining notes are on the crystal's structure and ground state.", "r²SCAN can choose the wrong magnetic order, or give one to a crystal that really has none."], "caution": "The crystal's structure or ground state is in some doubt; see the notes after the results.", "structure": {"cell": {"a": 5.586, "b": 5.672, "c": 9.612, "beta": 125.11}, "sites": [["La", "4e", 0.2369, 0.0471, 0.7486], ["Zn", "2a", 0, 0, 0], ["Rh", "2d", 0.5, 0, 0.5], ["O", "4e", 0.1604, 0.2066, 0.4527], ["O", "4e", 0.2572, 0.7153, 0.4559], ["O", "4e", 0.3394, 0.0186, 0.2549]], "relaxed_in": "r²SCAN", "starting_structure": "a measured one from the Crystallography Open Database"}, "values": {"formation_energy_with_its_atom_put_in_its_element_eV": 10.67, "the_same_with_no_atom_moved_eV": 12.39, "element_as": "double hcp La (space group P6_3/mmc)", "change_of_net_moment_muB": 3.0}, "ground_state": {"method": "r²SCAN", "program": "dft", "energy_above_hull_meV_per_atom": 0, "magnetic_order": "ferromagnetic", "kind_of_order_is_decided_in_this_method": false}, "notes_on_the_results": {"notes": ["Relaxing moves the nearest atoms: 8 O by 0.18 Å outwards on average.", "The crystal's gap in r²SCAN is 0.07 eV, and the vacancy leaves 1.0 electrons in the conduction band or near it, and 1.5 holes in the valence band or near it. In so small a cell, the vacancy's energy can lie 0.5 eV from a lone one's.", "A learned potential (PET-OMat) gave DFT its first guess, and found no other low minimum by pushing the atoms around this vacancy. Eight further starting structures for DFT had a new bond between two of the vacancy's anions, or one anion moved into the empty site. Those gave no clearly lower form. Also relaxed: the same site from a starting structure with an anion in the empty site, 0.02 eV higher (its largest move is O's 0.24 Å and its highest filled level lies about 0.0 eV above the valence band); the same site from a starting structure with bonded anions, 2.29 eV higher (its largest move is O's 1.12 Å, its shortest new contact is O–O at 1.44 Å and its highest filled level lies about 0.1 eV above the valence band); the same site from a starting structure with bonded anions, 2.48 eV higher (its largest move is O's 1.21 Å, its shortest new contact is O–O at 1.44 Å and its highest filled level lies about 0.1 eV above the valence band); the same site from a starting structure with bonded anions, 2.50 eV higher; the same site from a starting structure with bonded anions, 2.63 eV higher.", "The remaining notes are on the crystal's structure and ground state.", "The magnetic order is undecided, since the lowest states are too close to rank with confidence.", "The gap depends on the order: in r²SCAN and on the same k-points, another state, with opposed spins and no net moment, has a gap of 0.30 eV.", "Without a U, the gap in r²SCAN of a compound with moments on an open d shell can be several times too narrow.", "The ground state leaves out spin–orbit coupling, which is strong on Rh, and can change or remove the moments, and with them the order and any gap."]}, "run_times": {"this_property": ["The learned potential PET-OMat, relaxations of a supercell with a vacancy (79 atoms, 1 defect position): 76 s on 16 vCPUs (AMD EPYC).", "r²SCAN relaxation in a fixed cell, 10 runs (16 k-points, spin-polarised): from 2.7 min (80 atoms, 5 steps) to 16 min (79 atoms, 24 steps) on 16 vCPUs (AMD EPYC), summing to 72 min.", "r²SCAN single point, 3 runs (spin-polarised): from 13 s (20 atoms, 64 k-points) to 81 s (79 atoms, 16 k-points) on 16 vCPUs (AMD EPYC), summing to 2.5 min.", "r²SCAN single point, 2 runs (79 atoms, 144 k-points, spin-polarised): 6.3 to 6.4 min each on 32 vCPUs (AMD EPYC).", "Together these used 27 vCPU-hours.", "Its runs, timed or not, include those on the perfect crystal, but not any shared ones behind its element's energy."]}}